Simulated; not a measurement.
{"material": "amorphous Si₈₁B₁₉ oxynitride with 31% N", "family": "silicate glasses and oxynitrides", "design": {"base": "Si", "second": "B", "second_percent": 19, "third": null, "third_percent": 0, "fourth": null, "fourth_percent": 0, "nitrogen": 31}, "nominal_atomic_percent": {"B": 7.17, "N": 19.3, "O": 42.96, "Si": 30.57}, "method": "The learned potential PET-MAD-S 1.6 cooled 6 melts of about 98 atoms (starting temperature 4200 to 4500 K) at 110 to 120 K/ps, with its pressure corrected to DFT's, to 45% of their starting temperature, and then to 300 K in a few ps. r²SCAN+rVV10 then relaxed each glass's atoms and volume at 0 K. Springs kept the hot anions from pairing. So fast a quench leaves more disorder than a real glass has, and the composition may really crystallise or unmix. VASP then calculated the cells in r²SCAN+rVV10 at one k-point, without spin. A cell counts as relaxed if no force is over 0.15 eV/Å. A learned potential proposes how the ions follow a strain or a field, and directions in which it slides are pinned. That can leave one cell's modulus a fifth too high. The moduli are Voigt's averages, an upper bound. Neighbours are counted within 1.32 times the cation's usual distance to its three nearest anions, and their means are over the cations. The mean bond length averages each kind of bond's median. The formation energy is from the elements' crystals and molecules, whose runs had their own cutoff and k-meshes, with no correction. The electrons' responses are plain r²SCAN's. The spectrum is of independent electrons on a finer mesh, with the empty bands raised by HSE06's shift. Tauc's line is fitted where α is 30,000 to 200,000 per cm, and no gap is given where it ends well below the cells' lowest transitions. The index is at 633 nm, from ε∞ in a finite field, with that spectrum's dispersion.", "check_against_measurements": {"summary": "Against measurements on dense films and bulk glasses of oxides and oxynitrides, this method's mean error, and its root-mean-square error in a change, were: density 1% low and 5% (45 cases); Young's modulus 18% low and 21% (29 cases); index 1% high and 3% (34 cases); dielectric constant κ 3% low and 37% (76 cases); Tauc gap 13% low and 23% (31 cases, and 1 with no value). Over amorphous materials of all sorts, they were 1% high and 2% for 50 bond lengths, and 1% high and 13% for 53 coordination numbers. No formation energy or thermal conductivity was compared.", "properties": {"density": {"bar": "met", "least_change_taken_as_resolved": "12%"}, "Young's modulus": {"bar": "missed, with an error in a change of 21% (23% among films), against a bar of 11% and 64% for predicting no change", "least_change_taken_as_resolved": "26%"}, "refractive index": {"bar": "missed, with an error in a change of 4.1% among films, against a bar of 3.5% and 19% for predicting no change", "least_change_taken_as_resolved": "7%"}, "dielectric constant κ": {"bar": "missed, with an error in a change of 37% (45% among films), against a bar of 15% and 90% for predicting no change", "least_change_taken_as_resolved": "45%"}, "Tauc gap": {"bar": "missed, with an error in a change of 23%, against a bar of 9% and 39% for predicting no change", "least_change_taken_as_resolved": "26%"}, "mean bond length": {"bar": "missed, with an error in a change of 2.7% among films, against a bar of 2% and 22% for predicting no change", "least_change_taken_as_resolved": "4%"}, "mean coordination number": {"bar": "missed, with an error in a change of 13% (15% among films), against a bar of 10% and 69% for predicting no change", "least_change_taken_as_resolved": "17%"}}}, "caution": "Some of these results are doubtful; see the notes after them.", "density_g_per_cm3": {"mean": 2.443, "standard_error": 0.047, "cells": 6}, "youngs_modulus_gpa": {"mean": 108.876, "standard_error": 6.081, "cells": 6}, "refractive_index": {"mean": 1.636, "standard_error": 0.012, "cells": 4}, "static_dielectric_constant": {"mean": 4.925, "standard_error": 0.166, "cells": 4}, "tauc_gap_ev": {"mean": 6.04, "standard_error": 0.124, "cells": 4}, "mean_coordination": {"mean": 3.794, "standard_error": 0.015, "cells": 6}, "mean_bond_length_angstrom": {"mean": 1.63, "standard_error": 0.001, "cells": 6}, "formation_energy_ev_per_atom": {"mean": -2.213, "standard_error": 0.015, "cells": 6}, "reuss_lower_bound_on_youngs_modulus_gpa": 98.869, "neighbours": {"B": {"N": {"number": 1.595, "median_distance_angstrom": 1.443}, "O": {"number": 1.214, "median_distance_angstrom": 1.372}}, "N": {"B": {"number": 0.588, "median_distance_angstrom": 1.443}, "Si": {"number": 2.325, "median_distance_angstrom": 1.727}}, "O": {"B": {"number": 0.201, "median_distance_angstrom": 1.372}, "Si": {"number": 1.823, "median_distance_angstrom": 1.629}}, "Si": {"N": {"number": 1.464, "median_distance_angstrom": 1.727}, "O": {"number": 2.558, "median_distance_angstrom": 1.629}}}, "spectrum": {"note": "Near and below the gap it includes the defect states that so fast a quench leaves.", "photon_energy_ev": [5.0, 5.5, 6.0, 6.5, 7.0, 7.5, 8.0, 8.5, 9.0], "epsilon_2": [0.008, 0.023, 0.045, 0.111, 0.264, 0.562, 0.956, 1.206, 1.544]}, "notes_on_the_results": {"known_limit": "Over the 6 cells of amorphous Si₈₁B₁₉ oxynitride with 31% N, 9 of the 42 B atoms have only two neighbours. The learned potential's fast quench often leaves such atoms, so boron's coordination here, and the properties that depend on it, needn't be a real glass's.", "remarks": ["HSE06's highest filled and lowest empty levels at Γ, which may be a defect's, lie 4.36, 5.01, 5.45, 4.99 eV apart in the cells. It puts the six levels on each side of the gap 0.99 eV further apart, on average, than r²SCAN does.", "Tauc's line is fitted to the cells' mean r²SCAN spectrum of independent electrons, raised by that much, where α is 30,000 to 200,000 cm⁻¹. α first reaches 10,000 cm⁻¹ at 5.65 eV and 100,000 cm⁻¹ at 7.40 eV.", "The cells' own indices are 1.619, 1.628, 1.671, 1.624, and those cells' mean density is 2.466 g/cm³."]}, "run_times": ["melt and quench on the learned potential PET-MAD-S 1.6 (with VASP's single points, to correct its pressure), 6 runs (98 to 101 atoms): 2,831 to 6,245 s each on 4 vCPUs (AMD EPYC, Intel Xeon).", "r²SCAN+rVV10 relaxation in VASP, 6 runs (98 to 101 atoms): 183 to 441 s each on 16 vCPUs (AMD EPYC, Intel Xeon).", "r²SCAN response to a field in VASP, 4 runs (98 atoms): 1,190 to 1,614 s each on 16 vCPUs (AMD EPYC).", "r²SCAN+rVV10 force constants in VASP, 4 runs (98 atoms): 482 to 572 s each on 16 vCPUs (AMD EPYC, Intel Xeon).", "r²SCAN+rVV10 elastic constants in VASP, 6 runs (98 to 101 atoms): 541 to 1,002 s each on 16 vCPUs (AMD EPYC, Intel Xeon).", "HSE06 levels in VASP, 4 runs (98 atoms): 89 to 134 s each on 16 vCPUs (AMD EPYC, Intel Xeon).", "r²SCAN optical spectrum in VASP, 4 runs (98 atoms): 289 to 363 s each on 16 vCPUs (Intel Xeon).", "r²SCAN response to a field in VASP (again, by damped steps, as the Born charges had missed their sum rule) (98 atoms): 1,971 s on 16 vCPUs (Intel Xeon)."]}